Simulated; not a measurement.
{"material": "TiSe on AlN(0001)", "family": "contacts to nitride semiconductors", "design": {"semiconductor": "AlN", "face": "(0001)", "contact": "TiSe"}, "name": "TiSe on AlN(0001)", "semiconductor": "AlN", "semiconductor_face": "(0001)", "contact": "TiSe", "contact_structure": "relaxed from COD 1538229", "contact_space_group": "Pnma", "spin": "none, so any magnetic order is left out", "terminating_element": null, "segregated_element": null, "method": "Periodic cells of alternating semiconductor and contact, each with two interfaces and its own orientation of the contact, which takes the strain. The learned potential PET-MAD chose each cell's endings and arrangement. Our DFT code then relaxed all but the semiconductor's middle in r²SCAN (PAW, 480 eV). A barrier joins r²SCAN's Fermi level to the bulk's HSE06 band edges through the electrostatic potential in that middle, with spin–orbit coupling in the valence edge. It is the named face's, and the interface energy is the mean of that face's and the opposite one's. The interface energy is against the bulk semiconductor and the strained contact, whose strain energy is the learned potential's, at the chemical potentials given, which are in the middle of any range that is left free, and against the pure element for any added atoms. That with no reservoir has each cell at the potentials that favour it least, of those that the two crystals allow. A relaxation has settled once its forces are under 0.12 eV/Å and the next step promises under 0.03 eV, or once they are under 0.35 eV/Å and two steps have gained under 0.03 eV.", "check_against_measurements": {"summary": "This method failed its comparison with measurements on such contacts. Against published electron barriers of 13 contacts on GaN and AlN, it was 1.16 eV off (root mean square), though studies of n-type and p-type layers differ by more than that among themselves. Within one study, the difference between two contacts was 1.00 eV off, which is worse than the 0.42 eV of predicting none. AlGaN₂, BN, most compounds and interface energies are unchecked. That comparison came before the search was made to favour stoichiometric faces, and a rerun of most of its cases was still worse than predicting none. The calculated gaps of GaN and AlN are 3.15 and 5.61 eV, against a measured 3.43 (Liu et al., MRS Proceedings) and 6.02 (Physical Review B 82, 075208, 2010). So these values are this method's, and aren't known to be a real contact's.", "properties": {}}, "notes": ["on this polar face the barrier is rough, as the potential's slope in the semiconductor's middle is followed in a straight line to the face", "every interface is clean and at 0 K; the search lets the outer 3 to 4 Å of each crystal mix, which for a reactive metal can take up most or all of the contact, as that may be only 11 Å thick", "the search is short and can miss the lowest arrangement, and the barriers have no image lowering or band bending", "the k-mesh is shifted to leave out the zone's centre, so states at a band's very edge aren't sampled; a negative barrier means that the Fermi level lies in the band, and its size is rough", "VASP supplied the band edges' small steps from the k-mesh to the true extrema, and the spin–orbit shift", "in choosing the cells, any more or less N than a stoichiometric face has was priced at whichever end of the semiconductor's range of chemical potentials favours it least", "the search could add or remove outer atoms, so the element that meets the contact needn't be the one that usually ends this face"], "electron_barrier_eV": 1.28, "hole_barrier_eV": 4.32, "hse06_band_gap_eV": 5.61, "interface_energy_J_per_m2": 1.61, "interface_energy_with_no_reservoir_J_per_m2": 2.0, "values_are": "means over the cells", "cells_without_a_result": 0, "barrier_standard_error_eV": 0.19, "barrier_standard_error_is": "from the 0.27 eV by which such a contact's cells usually scatter", "chemical_potentials_against_the_elements_eV": {"Al": -1.63, "N": -1.63, "Ti": -1.27, "Se": -1.27}, "cells": [{"contact_face": "(100)", "contact_strains_percent": [3.1, -0.4], "area_angstrom2": 66.8, "formula": "Al72N72Se30Ti27", "electron_barrier_eV": 1.12, "hole_barrier_eV": 4.49, "interface_energy_J_per_m2": 1.48, "rough_electron_barrier_at_the_opposite_face_eV": 3.07, "k_mesh": [4, 4, 1], "largest_force_eV_per_angstrom": 0.093, "relaxation_settled": true, "thickest_mixed_layer_angstrom": 0.0, "contact_atoms": 57, "contact_atoms_over_3.6_angstrom_from_the_semiconductors": 42, "structure_from_the_learned_potential": {"lattice_angstrom": [[6.212, 0.0, 0.0], [0.0, 10.759, 0.0], [-1.457, -4.519, 38.654]], "species": ["Ti", "Ti", "Ti", "Ti", "Ti", "Ti", "Se", "Se", "Se", "Se", "Se", "Se", "Ti", "Ti", "Ti", "N", "N", "N", "N", "N", "N", "N", "N", "Al", "Al", "Al", "Al", "Al", "Al", "Al", "Al", "N", "N", "N", "N", "N", "N", "N", "N", "Al", "Al", "Al", "Al", "Al", "Al", "Al", "Al", "N", "N", "N", "N", "N", "N", "N", "N", "Al", "Al", "Al", "Al", "Al", "Al", "Al", "Al", "N", "N", "N", "N", "N", "N", "N", "N", "Al", "Al", "Al", "Al", "Al", "Al", "Al", "Al", "N", "N", "N", "N", "N", "N", "N", "N", "Al", "Al", "Al", "Al", "Al", "Al", "Al", "Al", "N", "N", "N", "N", "N", "N", "N", "N", "Al", "Al", "Al", "Al", "Al", "Al", "Al", "Al", "N", "N", "N", "N", "N", "N", "N", "N", "Al", "Al", "Al", "Al", "Al", "Al", "Al", "Al", "N", "N", "N", "N", "N", "N", "N", "N", "Al", "Al", "Al", "Al", "Al", "Al", "Al", "Al", "N", "N", "N", "N", "N", "N", "N", "N", "Al", "Al", "Al", "Al", "Al", "Al", "Al", "Al", "Se", "Se", "Se", "Se", "Se", "Se", "Ti", "Ti", "Ti", "Ti", "Ti", "Ti", "Se", "Se", "Se", "Se", "Se", "Se", "Ti", "Ti", "Ti", "Ti", "Ti", "Ti", "Se", "Se", "Se", "Se", "Se", "Se", "Ti", "Ti", "Ti", "Ti", "Ti", "Ti", "Se", "Se", "Se", "Se", "Se", "Se"], "cartesian_positions_angstrom": [[5.874, 3.52, -14.989], [5.97, 7.34, -14.996], [3.318, 5.396, -15.011], [5.973, 10.785, -14.942], [3.33, 9.01, -14.936], [3.282, 1.822, -14.91], [0.91, 5.386, -13.63], [1.072, 9.026, -13.548], [0.967, 1.851, -13.532], [4.03, 3.614, -13.253], [4.111, 10.788, -13.29], [4.143, 7.199, -13.295], [2.844, 5.473, -12.147], [0.009, 3.513, -11.584], [3.073, 9.015, -11.519], [1.473, 2.764, -10.353], [3.078, 10.621, -10.326], [4.795, 2.74, -10.352], [1.659, 8.097, -10.357], [4.534, 8.147, -10.328], [6.222, 5.259, -10.363], [3.101, 5.382, -10.2], [6.202, -0.005, -10.094], [3.113, 1.776, -9.898], [6.197, 7.187, -9.901], [0.018, 1.706, -9.591], [4.717, 9.904, -9.584], [1.464, 9.889, -9.584], [4.646, 4.493, -9.601], [3.109, 7.158, -9.559], [1.564, 4.488, -9.564], [3.111, 1.795, -7.919], [6.208, 7.17, -7.917], [4.652, 4.487, -7.754], [0.009, 1.814, -7.728], [3.105, 7.157, -7.726], [1.56, 4.489, -7.73], [4.642, 9.856, -7.72], [1.561, 9.844, -7.723], [3.102, 0.012, -7.174], [4.648, 2.679, -7.18], [4.674, 8.064, -7.172], [1.533, 8.056, -7.168], [1.574, 2.678, -7.17], [6.208, 5.402, -7.177], [6.209, -0.001, -7.163], [3.109, 5.376, -7.116], [-0.001, 0.0, -5.275], [3.104, 0.012, -5.283], [1.566, 2.687, -5.283], [6.21, 5.387, -5.29], [4.649, 2.687, -5.289], [3.108, 5.376, -5.254], [1.543, 8.058, -5.282], [4.667, 8.06, -5.284], [4.658, 9.864, -4.682], [1.551, 9.864, -4.681], [6.212, 1.791, -4.683], [4.662, 4.478, -4.672], [3.107, 1.792, -4.662], [1.55, 4.48, -4.674], [6.21, 7.171, -4.661], [3.106, 7.175, -4.673], [4.659, 9.863, -2.781], [1.553, 9.863, -2.781], [6.212, 1.793, -2.781], [4.659, 4.483, -2.781], [3.106, 1.793, -2.781], [1.553, 4.483, -2.781], [6.212, 7.173, -2.781], [3.106, 7.173, -2.781], [0.0, 0.0, -2.193], [3.106, 0.0, -2.193], [1.553, 2.69, -2.193], [6.212, 5.38, -2.193], [4.659, 2.69, -2.193], [3.106, 5.38, -2.193], [1.553, 8.069, -2.193], [4.659, 8.069, -2.193], [0.0, 0.0, -0.294], [3.106, 0.0, -0.294], [1.553, 2.69, -0.294], [6.212, 5.38, -0.294], [4.659, 2.69, -0.294], [3.106, 5.38, -0.294], [1.553, 8.069, -0.294], [4.659, 8.069, -0.294], [4.659, 9.863, 0.294], [1.553, 9.863, 0.294], [6.212, 1.793, 0.294], [4.659, 4.483, 0.294], [3.106, 1.793, 0.294], [1.553, 4.483, 0.294], [6.212, 7.173, 0.294], [3.106, 7.173, 0.294], [4.659, 9.863, 2.193], [1.553, 9.863, 2.193], [6.212, 1.793, 2.193], [4.659, 4.483, 2.193], [3.106, 1.793, 2.193], [1.553, 4.483, 2.193], [6.212, 7.173, 2.193], [3.106, 7.173, 2.193], [0.0, 0.0, 2.781], [3.106, 0.0, 2.781], [1.553, 2.69, 2.781], [6.212, 5.38, 2.781], [4.659, 2.69, 2.781], [3.106, 5.38, 2.781], [1.553, 8.069, 2.781], [4.659, 8.069, 2.781], [0.003, -0.004, 4.706], [3.109, 0.004, 4.698], [1.548, 2.688, 4.701], [6.212, 5.385, 4.708], [4.66, 2.689, 4.707], [3.108, 5.375, 4.698], [1.553, 8.071, 4.699], [4.655, 8.071, 4.703], [4.657, 9.865, 5.254], [1.563, 9.863, 5.252], [6.211, 1.788, 5.258], [4.661, 4.483, 5.253], [3.101, 1.795, 5.252], [1.554, 4.481, 5.247], [6.21, 7.183, 5.253], [3.102, 7.168, 5.247], [1.556, 4.48, 7.174], [3.094, 7.153, 7.174], [3.092, 1.806, 7.181], [4.656, 9.867, 7.188], [1.586, 9.864, 7.182], [6.205, 7.202, 7.192], [4.671, 4.485, 7.192], [6.207, 1.774, 7.2], [0.018, 5.4, 7.688], [4.649, 2.684, 7.708], [0.02, 10.726, 7.711], [4.624, 8.074, 7.709], [1.567, 8.078, 7.724], [3.105, 5.367, 7.72], [1.539, 2.695, 7.725], [3.119, 0.025, 7.739], [0.041, 5.447, 9.62], [4.645, 2.685, 9.654], [0.054, 10.672, 9.652], [4.567, 8.072, 9.653], [1.575, 8.076, 9.678], [3.12, 5.322, 9.68], [1.489, 2.702, 9.684], [3.152, 0.074, 9.701], [4.725, 4.482, 10.124], [6.183, 7.246, 10.119], [6.172, 1.726, 10.132], [1.648, 9.854, 10.26], [3.06, 7.107, 10.261], [3.071, 1.873, 10.27], [4.668, 9.861, 10.213], [1.532, 4.49, 10.247], [5.609, 4.436, 12.414], [5.724, 1.019, 12.432], [5.811, 7.975, 12.431], [2.52, 9.812, 12.628], [2.689, 6.394, 12.656], [2.731, 2.597, 12.66], [5.024, 9.864, 14.0], [1.351, 4.482, 14.038], [4.996, 6.234, 14.093], [4.988, 2.716, 14.131], [1.349, 0.868, 14.126], [1.36, 8.068, 14.164], [3.699, 0.865, 15.496], [3.715, 8.088, 15.494], [3.662, 4.487, 15.511], [0.63, 2.702, 15.844], [0.614, 6.242, 15.851], [0.573, 9.865, 15.867], [4.379, 2.673, 17.24], [4.383, 6.288, 17.24], [4.381, 9.858, 17.255], [1.926, 4.472, 17.327], [1.94, 8.065, 17.305], [1.938, 0.896, 17.314], [5.728, 4.48, 18.678], [5.736, 8.067, 18.678], [5.735, 0.896, 18.691], [2.636, 2.682, 19.085], [2.635, 6.276, 19.073], [2.63, 9.855, 19.081], [5.032, 2.693, 20.447], [5.036, 6.277, 20.441], [5.023, 9.86, 20.45], [1.279, 4.49, 20.5], [1.275, 8.06, 20.502], [1.288, 0.88, 20.513], [3.704, 4.508, 21.909], [3.675, 8.041, 21.923], [3.731, 0.902, 21.938], [0.603, 2.691, 22.226], [0.596, 6.283, 22.235], [0.583, 9.844, 22.235]]}, "structure_relaxed_in_r2scan": {"lattice_angstrom": [[6.212, 0.0, 0.0], [0.0, 10.759, 0.0], [-1.472, -4.523, 38.596]], "species": ["Ti", "Ti", "Ti", "Ti", "Ti", "Ti", "Se", "Se", "Se", "Se", "Se", "Se", "Ti", "Ti", "Ti", "N", "N", "N", "N", "N", "N", "N", "N", "Al", "Al", "Al", "Al", "Al", "Al", "Al", "Al", "N", "N", "N", "N", "N", "N", "N", "N", "Al", "Al", "Al", "Al", "Al", "Al", "Al", "Al", "N", "N", "N", "N", "N", "N", "N", "N", "Al", "Al", "Al", "Al", "Al", "Al", "Al", "Al", "N", "N", "N", "N", "N", "N", "N", "N", "Al", "Al", "Al", "Al", "Al", "Al", "Al", "Al", "N", "N", "N", "N", "N", "N", "N", "N", "Al", "Al", "Al", "Al", "Al", "Al", "Al", "Al", "N", "N", "N", "N", "N", "N", "N", "N", "Al", "Al", "Al", "Al", "Al", "Al", "Al", "Al", "N", "N", "N", "N", "N", "N", "N", "N", "Al", "Al", "Al", "Al", "Al", "Al", "Al", "Al", "N", "N", "N", "N", "N", "N", "N", "N", "Al", "Al", "Al", "Al", "Al", "Al", "Al", "Al", "N", "N", "N", "N", "N", "N", "N", "N", "Al", "Al", "Al", "Al", "Al", "Al", "Al", "Al", "Se", "Se", "Se", "Se", "Se", "Se", "Ti", "Ti", "Ti", "Ti", "Ti", "Ti", "Se", "Se", "Se", "Se", "Se", "Se", "Ti", "Ti", "Ti", "Ti", "Ti", "Ti", "Se", "Se", "Se", "Se", "Se", "Se", "Ti", "Ti", "Ti", "Ti", "Ti", "Ti", "Se", "Se", "Se", "Se", "Se", "Se"], "cartesian_positions_angstrom": [[5.897, 3.533, -14.955], [5.963, 7.285, -14.941], [3.38, 5.412, -14.952], [5.976, 10.826, -14.888], [3.357, 9.034, -14.867], [3.335, 1.79, -14.862], [0.931, 5.363, -13.577], [1.084, 9.021, -13.5], [0.993, 1.859, -13.475], [4.069, 3.612, -13.21], [4.137, 10.79, -13.204], [4.128, 7.217, -13.248], [2.862, 5.45, -12.103], [0.043, 3.543, -11.641], [3.074, 9.004, -11.562], [1.486, 2.757, -10.297], [3.075, 10.628, -10.276], [4.8, 2.743, -10.3], [1.646, 8.106, -10.297], [4.541, 8.151, -10.285], [6.212, 5.284, -10.306], [3.103, 5.385, -10.155], [6.202, 0.0, -10.016], [3.124, 1.779, -9.902], [6.196, 7.193, -9.895], [0.026, 1.73, -9.592], [4.702, 9.906, -9.578], [1.478, 9.887, -9.576], [4.656, 4.485, -9.595], [3.107, 7.168, -9.559], [1.556, 4.486, -9.565], [3.114, 1.793, -7.874], [6.206, 7.175, -7.872], [4.654, 4.488, -7.722], [0.012, 1.821, -7.696], [3.105, 7.161, -7.701], [1.557, 4.492, -7.705], [4.637, 9.853, -7.688], [1.565, 9.844, -7.688], [3.102, 0.015, -7.176], [4.65, 2.679, -7.185], [4.672, 8.066, -7.173], [1.533, 8.059, -7.172], [1.579, 2.68, -7.178], [6.208, 5.405, -7.182], [6.209, 0.003, -7.192], [3.11, 5.378, -7.128], [-0.001, 0.002, -5.268], [3.103, 0.016, -5.263], [1.567, 2.69, -5.268], [6.211, 5.388, -5.273], [4.65, 2.69, -5.272], [3.108, 5.379, -5.244], [1.544, 8.058, -5.264], [4.667, 8.061, -5.265], [4.66, 9.867, -4.699], [1.549, 9.865, -4.699], [6.214, 1.791, -4.701], [4.662, 4.48, -4.687], [3.109, 1.795, -4.674], [1.551, 4.481, -4.688], [6.21, 7.172, -4.673], [3.106, 7.176, -4.686], [4.659, 9.863, -2.781], [1.553, 9.863, -2.781], [6.212, 1.793, -2.781], [4.659, 4.483, -2.781], [3.106, 1.793, -2.781], [1.553, 4.483, -2.781], [6.212, 7.173, -2.781], [3.106, 7.173, -2.781], [0.0, 0.0, -2.193], [3.106, 0.0, -2.193], [1.553, 2.69, -2.193], [6.212, 5.38, -2.193], [4.659, 2.69, -2.193], [3.106, 5.38, -2.193], [1.553, 8.069, -2.193], [4.659, 8.069, -2.193], [0.0, 0.0, -0.294], [3.106, 0.0, -0.294], [1.553, 2.69, -0.294], [6.212, 5.38, -0.294], [4.659, 2.69, -0.294], [3.106, 5.38, -0.294], [1.553, 8.069, -0.294], [4.659, 8.069, -0.294], [4.659, 9.863, 0.294], [1.553, 9.863, 0.294], [6.212, 1.793, 0.294], [4.659, 4.483, 0.294], [3.106, 1.793, 0.294], [1.553, 4.483, 0.294], [6.212, 7.173, 0.294], [3.106, 7.173, 0.294], [4.659, 9.863, 2.193], [1.553, 9.863, 2.193], [6.212, 1.793, 2.193], [4.659, 4.483, 2.193], [3.106, 1.793, 2.193], [1.553, 4.483, 2.193], [6.212, 7.173, 2.193], [3.106, 7.173, 2.193], [0.0, 0.0, 2.781], [3.106, 0.0, 2.781], [1.553, 2.69, 2.781], [6.212, 5.38, 2.781], [4.659, 2.69, 2.781], [3.106, 5.38, 2.781], [1.553, 8.069, 2.781], [4.659, 8.069, 2.781], [0.004, -0.004, 4.692], [3.109, 0.004, 4.684], [1.547, 2.688, 4.687], [6.212, 5.386, 4.692], [4.659, 2.689, 4.694], [3.108, 5.376, 4.685], [1.553, 8.071, 4.688], [4.654, 8.071, 4.689], [4.657, 9.864, 5.265], [1.563, 9.863, 5.266], [6.211, 1.787, 5.271], [4.661, 4.484, 5.266], [3.1, 1.794, 5.265], [1.554, 4.48, 5.257], [6.209, 7.183, 5.266], [3.102, 7.167, 5.262], [1.554, 4.479, 7.159], [3.096, 7.151, 7.166], [3.09, 1.802, 7.172], [4.656, 9.865, 7.171], [1.583, 9.864, 7.172], [6.202, 7.199, 7.178], [4.67, 4.486, 7.178], [6.206, 1.774, 7.186], [0.019, 5.4, 7.724], [4.648, 2.683, 7.736], [0.016, 10.724, 7.748], [4.623, 8.076, 7.75], [1.565, 8.075, 7.752], [3.102, 5.362, 7.756], [1.537, 2.697, 7.758], [3.122, 0.02, 7.777], [0.041, 5.442, 9.623], [4.644, 2.685, 9.638], [0.049, 10.677, 9.652], [4.569, 8.075, 9.66], [1.571, 8.072, 9.66], [3.112, 5.317, 9.678], [1.492, 2.701, 9.677], [3.153, 0.064, 9.701], [4.72, 4.478, 10.16], [6.185, 7.239, 10.16], [6.171, 1.733, 10.168], [1.639, 9.848, 10.295], [3.056, 7.107, 10.29], [3.076, 1.867, 10.299], [4.675, 9.86, 10.317], [1.526, 4.483, 10.336], [5.64, 4.408, 12.392], [5.704, 1.007, 12.418], [5.831, 8.009, 12.418], [2.548, 9.806, 12.614], [2.672, 6.384, 12.638], [2.743, 2.626, 12.639], [5.048, 9.866, 14.009], [1.353, 4.487, 14.036], [5.038, 6.234, 14.07], [5.023, 2.709, 14.128], [1.338, 0.863, 14.102], [1.35, 8.083, 14.161], [3.704, 0.87, 15.482], [3.728, 8.076, 15.475], [3.683, 4.486, 15.488], [0.655, 2.694, 15.843], [0.634, 6.249, 15.85], [0.597, 9.869, 15.871], [4.368, 2.678, 17.242], [4.372, 6.28, 17.236], [4.372, 9.853, 17.248], [1.966, 4.475, 17.322], [1.971, 8.06, 17.308], [1.967, 0.898, 17.318], [5.735, 4.479, 18.659], [5.739, 8.058, 18.661], [5.73, 0.896, 18.672], [2.636, 2.686, 19.084], [2.639, 6.271, 19.073], [2.631, 9.855, 19.078], [5.064, 2.696, 20.429], [5.065, 6.267, 20.427], [5.062, 9.851, 20.421], [1.265, 4.487, 20.497], [1.27, 8.058, 20.492], [1.264, 0.886, 20.499], [3.714, 4.505, 21.918], [3.692, 8.036, 21.896], [3.743, 0.896, 21.904], [0.603, 2.689, 22.228], [0.606, 6.281, 22.23], [0.603, 9.839, 22.23]]}}, {"contact_face": "(001)", "contact_strains_percent": [3.1, -3.8], "area_angstrom2": 66.8, "formula": "Al72N72Se24Ti22", "electron_barrier_eV": 1.45, "hole_barrier_eV": 4.16, "interface_energy_J_per_m2": 1.75, "rough_electron_barrier_at_the_opposite_face_eV": 3.05, "k_mesh": [4, 4, 1], "largest_force_eV_per_angstrom": 0.062, "relaxation_settled": true, "thickest_mixed_layer_angstrom": 0.0, "contact_atoms": 46, "contact_atoms_over_3.6_angstrom_from_the_semiconductors": 30, "structure_from_the_learned_potential": {"lattice_angstrom": [[6.212, 0.0, 0.0], [0.0, 10.759, 0.0], [-0.716, 2.413, 35.59]], "species": ["Ti", "Ti", "Ti", "Ti", "Ti", "Ti", "Se", "Se", "Se", "Se", "Se", "Se", "Ti", "Ti", "Ti", "Ti", "N", "N", "N", "N", "N", "N", "N", "N", "Al", "Al", "Al", "Al", "Al", "Al", "Al", "Al", "N", "N", "N", "N", "N", "N", "N", "N", "Al", "Al", "Al", "Al", "Al", "Al", "Al", "Al", "N", "N", "N", "N", "N", "N", "N", "N", "Al", "Al", "Al", "Al", "Al", "Al", "Al", "Al", "N", "N", "N", "N", "N", "N", "N", "N", "Al", "Al", "Al", "Al", "Al", "Al", "Al", "Al", "N", "N", "N", "N", "N", "N", "N", "N", "Al", "Al", "Al", "Al", "Al", "Al", "Al", "Al", "N", "N", "N", "N", "N", "N", "N", "N", "Al", "Al", "Al", "Al", "Al", "Al", "Al", "Al", "N", "N", "N", "N", "N", "N", "N", "N", "Al", "Al", "Al", "Al", "Al", "Al", "Al", "Al", "N", "N", "N", "N", "N", "N", "N", "N", "Al", "Al", "Al", "Al", "Al", "Al", "Al", "Al", "N", "N", "N", "N", "N", "N", "N", "N", "Al", "Al", "Al", "Al", "Al", "Al", "Al", "Al", "Se", "Se", "Se", "Se", "Se", "Se", "Ti", "Ti", "Ti", "Ti", "Ti", "Ti", "Se", "Se", "Se", "Se", "Se", "Se", "Ti", "Ti", "Ti", "Ti", "Ti", "Ti", "Se", "Se", "Se", "Se", "Se", "Se"], "cartesian_positions_angstrom": [[1.498, 10.185, -15.352], [1.504, 6.612, -15.31], [1.496, 3.05, -15.265], [4.55, 10.251, -14.785], [4.578, 3.007, -14.678], [4.562, 6.578, -14.69], [2.933, 8.424, -13.929], [2.945, 4.809, -13.847], [2.942, 1.236, -13.81], [0.145, 10.167, -13.075], [0.222, 6.656, -13.039], [0.092, 3.047, -12.9], [4.821, 8.365, -12.309], [4.842, 5.017, -11.989], [4.762, 1.169, -11.843], [1.49, 1.158, -11.573], [3.074, 0.128, -10.404], [3.234, 5.305, -10.371], [4.659, 8.116, -10.383], [6.104, 5.282, -10.298], [0.01, 0.171, -10.271], [4.653, 2.623, -10.235], [1.561, 2.588, -10.223], [1.547, 8.043, -10.189], [1.578, 4.484, -9.845], [3.081, 7.13, -9.785], [0.026, 7.135, -9.743], [4.643, 9.912, -9.718], [1.549, 9.789, -9.715], [3.132, 1.827, -9.514], [4.634, 4.41, -9.501], [6.186, 1.873, -9.466], [1.562, 4.482, -7.866], [4.651, 9.876, -7.837], [3.129, 7.151, -7.841], [6.186, 7.151, -7.824], [1.554, 9.893, -7.816], [3.111, 1.796, -7.684], [4.654, 4.447, -7.678], [6.209, 1.817, -7.65], [1.555, 8.055, -7.276], [4.654, 8.052, -7.215], [0.018, 5.38, -7.189], [3.089, 5.39, -7.182], [0.003, 10.746, -7.164], [3.097, 10.742, -7.152], [1.561, 2.732, -7.127], [4.652, 2.685, -7.055], [-0.002, -0.011, -5.278], [3.106, -0.01, -5.272], [1.557, 2.702, -5.254], [6.221, 5.38, -5.29], [4.656, 2.686, -5.209], [3.098, 5.384, -5.285], [1.553, 8.067, -5.336], [4.658, 8.071, -5.308], [4.659, 9.852, -4.674], [1.551, 9.844, -4.684], [6.218, 1.786, -4.664], [4.659, 4.497, -4.673], [3.099, 1.785, -4.658], [1.554, 4.494, -4.663], [6.217, 7.178, -4.698], [3.1, 7.18, -4.695], [4.659, 9.863, -2.781], [1.553, 9.863, -2.781], [6.212, 1.793, -2.781], [4.659, 4.483, -2.781], [3.106, 1.793, -2.781], [1.553, 4.483, -2.781], [6.212, 7.173, -2.781], [3.106, 7.173, -2.781], [0.0, 0.0, -2.193], [3.106, 0.0, -2.193], [1.553, 2.69, -2.193], [6.212, 5.38, -2.193], [4.659, 2.69, -2.193], [3.106, 5.38, -2.193], [1.553, 8.069, -2.193], [4.659, 8.069, -2.193], [0.0, 0.0, -0.294], [3.106, 0.0, -0.294], [1.553, 2.69, -0.294], [6.212, 5.38, -0.294], [4.659, 2.69, -0.294], [3.106, 5.38, -0.294], [1.553, 8.069, -0.294], [4.659, 8.069, -0.294], [4.659, 9.863, 0.294], [1.553, 9.863, 0.294], [6.212, 1.793, 0.294], [4.659, 4.483, 0.294], [3.106, 1.793, 0.294], [1.553, 4.483, 0.294], [6.212, 7.173, 0.294], [3.106, 7.173, 0.294], [4.659, 9.863, 2.193], [1.553, 9.863, 2.193], [6.212, 1.793, 2.193], [4.659, 4.483, 2.193], [3.106, 1.793, 2.193], [1.553, 4.483, 2.193], [6.212, 7.173, 2.193], [3.106, 7.173, 2.193], [0.0, 0.0, 2.781], [3.106, 0.0, 2.781], [1.553, 2.69, 2.781], [6.212, 5.38, 2.781], [4.659, 2.69, 2.781], [3.106, 5.38, 2.781], [1.553, 8.069, 2.781], [4.659, 8.069, 2.781], [0.003, 0.0, 4.718], [3.107, -0.006, 4.701], [1.546, 2.693, 4.724], [6.213, 5.388, 4.691], [4.666, 2.686, 4.712], [3.111, 5.385, 4.697], [1.545, 8.064, 4.702], [4.656, 8.069, 4.691], [4.66, 9.848, 5.251], [1.558, 9.849, 5.253], [6.21, 1.785, 5.262], [4.667, 4.494, 5.237], [3.107, 1.786, 5.233], [1.552, 4.507, 5.242], [6.199, 7.176, 5.264], [3.106, 7.182, 5.254], [4.681, 4.492, 7.156], [3.103, 7.193, 7.176], [1.56, 4.53, 7.168], [6.21, 1.776, 7.283], [3.106, 1.788, 7.156], [4.664, 9.842, 7.178], [1.569, 9.838, 7.187], [6.176, 7.175, 7.201], [1.584, 2.74, 7.64], [3.123, 10.746, 7.699], [3.14, 5.41, 7.7], [4.624, 2.721, 7.672], [1.534, 8.036, 7.738], [0.009, 10.687, 7.706], [6.21, 5.394, 7.748], [4.631, 8.07, 7.79], [1.558, 2.759, 9.565], [3.204, 5.401, 9.593], [3.147, 0.014, 9.617], [1.477, 8.017, 9.66], [4.639, 2.691, 9.646], [0.043, -0.032, 9.697], [6.219, 5.376, 9.746], [4.602, 8.105, 9.783], [3.067, 1.802, 10.109], [1.634, 4.528, 10.166], [1.625, 9.828, 10.177], [0.019, 1.799, 9.74], [4.685, 4.453, 10.25], [6.138, 7.174, 10.286], [4.661, 9.919, 10.33], [3.021, 7.167, 10.368], [2.295, 5.497, 12.283], [2.504, 8.97, 12.272], [2.462, 1.839, 12.362], [5.32, 3.722, 12.917], [5.311, -0.013, 12.915], [5.465, 7.215, 12.946], [0.652, 1.831, 14.015], [0.722, 9.053, 14.09], [0.682, 5.422, 14.177], [3.932, 1.846, 14.45], [3.902, 5.398, 14.458], [3.92, 9.073, 14.48], [2.199, 3.623, 15.294], [2.24, 7.239, 15.292], [2.195, 0.075, 15.292], [5.647, 1.861, 16.355], [5.594, 5.449, 16.397], [5.645, 9.019, 16.365], [3.962, 0.056, 17.068], [3.944, 3.636, 17.084], [3.948, 7.256, 17.107], [0.861, 0.06, 17.732], [0.857, 3.667, 17.736], [0.858, 7.228, 17.748], [2.559, 1.859, 18.442], [2.553, 5.442, 18.49], [2.564, 9.031, 18.467], [5.279, 0.055, 19.491], [5.295, 3.667, 19.527], [5.285, 7.231, 19.531]]}, "structure_relaxed_in_r2scan": {"lattice_angstrom": [[6.212, 0.0, 0.0], [0.0, 10.759, 0.0], [-0.848, 2.459, 35.426]], "species": ["Ti", "Ti", "Ti", "Ti", "Ti", "Ti", "Se", "Se", "Se", "Se", "Se", "Se", "Ti", "Ti", "Ti", "Ti", "N", "N", "N", "N", "N", "N", "N", "N", "Al", "Al", "Al", "Al", "Al", "Al", "Al", "Al", "N", "N", "N", "N", "N", "N", "N", "N", "Al", "Al", "Al", "Al", "Al", "Al", "Al", "Al", "N", "N", "N", "N", "N", "N", "N", "N", "Al", "Al", "Al", "Al", "Al", "Al", "Al", "Al", "N", "N", "N", "N", "N", "N", "N", "N", "Al", "Al", "Al", "Al", "Al", "Al", "Al", "Al", "N", "N", "N", "N", "N", "N", "N", "N", "Al", "Al", "Al", "Al", "Al", "Al", "Al", "Al", "N", "N", "N", "N", "N", "N", "N", "N", "Al", "Al", "Al", "Al", "Al", "Al", "Al", "Al", "N", "N", "N", "N", "N", "N", "N", "N", "Al", "Al", "Al", "Al", "Al", "Al", "Al", "Al", "N", "N", "N", "N", "N", "N", "N", "N", "Al", "Al", "Al", "Al", "Al", "Al", "Al", "Al", "N", "N", "N", "N", "N", "N", "N", "N", "Al", "Al", "Al", "Al", "Al", "Al", "Al", "Al", "Se", "Se", "Se", "Se", "Se", "Se", "Ti", "Ti", "Ti", "Ti", "Ti", "Ti", "Se", "Se", "Se", "Se", "Se", "Se", "Ti", "Ti", "Ti", "Ti", "Ti", "Ti", "Se", "Se", "Se", "Se", "Se", "Se"], "cartesian_positions_angstrom": [[1.53, 10.15, -15.346], [1.532, 6.616, -15.307], [1.514, 3.065, -15.289], [4.564, 10.204, -14.706], [4.598, 3.068, -14.625], [4.552, 6.523, -14.641], [2.935, 8.392, -13.912], [2.901, 4.801, -13.817], [2.981, 1.241, -13.766], [0.191, 10.11, -13.043], [0.213, 6.666, -12.999], [0.115, 3.046, -12.874], [4.781, 8.361, -12.269], [4.81, 5.021, -12.026], [4.851, 1.144, -11.832], [1.448, 1.191, -11.584], [3.076, 0.115, -10.357], [3.229, 5.317, -10.34], [4.663, 8.119, -10.339], [6.11, 5.292, -10.249], [0.0, 0.169, -10.242], [4.648, 2.633, -10.203], [1.561, 2.597, -10.195], [1.554, 8.053, -10.121], [1.574, 4.495, -9.849], [3.088, 7.132, -9.771], [0.027, 7.131, -9.742], [4.636, 9.917, -9.706], [1.556, 9.814, -9.719], [3.131, 1.823, -9.532], [4.642, 4.417, -9.512], [6.184, 1.887, -9.472], [1.563, 4.483, -7.833], [4.652, 9.876, -7.803], [3.133, 7.152, -7.804], [6.187, 7.154, -7.793], [1.552, 9.9, -7.789], [3.109, 1.795, -7.673], [4.652, 4.448, -7.663], [6.209, 1.816, -7.637], [1.555, 8.06, -7.296], [4.657, 8.054, -7.211], [0.016, 5.381, -7.199], [3.092, 5.39, -7.185], [0.003, 10.749, -7.165], [3.097, 10.746, -7.156], [1.563, 2.732, -7.136], [4.65, 2.687, -7.069], [-0.002, -0.008, -5.264], [3.106, -0.007, -5.259], [1.557, 2.703, -5.244], [6.22, 5.38, -5.278], [4.655, 2.688, -5.204], [3.099, 5.384, -5.272], [1.554, 8.07, -5.324], [4.659, 8.074, -5.29], [4.659, 9.854, -4.682], [1.551, 9.844, -4.696], [6.218, 1.788, -4.677], [4.659, 4.498, -4.686], [3.1, 1.787, -4.67], [1.554, 4.496, -4.675], [6.218, 7.178, -4.712], [3.1, 7.181, -4.708], [4.659, 9.863, -2.781], [1.553, 9.863, -2.781], [6.212, 1.793, -2.781], [4.659, 4.483, -2.781], [3.106, 1.793, -2.781], [1.553, 4.483, -2.781], [6.212, 7.173, -2.781], [3.106, 7.173, -2.781], [0.0, 0.0, -2.193], [3.106, 0.0, -2.193], [1.553, 2.69, -2.193], [6.212, 5.38, -2.193], [4.659, 2.69, -2.193], [3.106, 5.38, -2.193], [1.553, 8.069, -2.193], [4.659, 8.069, -2.193], [0.0, 0.0, -0.294], [3.106, 0.0, -0.294], [1.553, 2.69, -0.294], [6.212, 5.38, -0.294], [4.659, 2.69, -0.294], [3.106, 5.38, -0.294], [1.553, 8.069, -0.294], [4.659, 8.069, -0.294], [4.659, 9.863, 0.294], [1.553, 9.863, 0.294], [6.212, 1.793, 0.294], [4.659, 4.483, 0.294], [3.106, 1.793, 0.294], [1.553, 4.483, 0.294], [6.212, 7.173, 0.294], [3.106, 7.173, 0.294], [4.659, 9.863, 2.193], [1.553, 9.863, 2.193], [6.212, 1.793, 2.193], [4.659, 4.483, 2.193], [3.106, 1.793, 2.193], [1.553, 4.483, 2.193], [6.212, 7.173, 2.193], [3.106, 7.173, 2.193], [0.0, 0.0, 2.781], [3.106, 0.0, 2.781], [1.553, 2.69, 2.781], [6.212, 5.38, 2.781], [4.659, 2.69, 2.781], [3.106, 5.38, 2.781], [1.553, 8.069, 2.781], [4.659, 8.069, 2.781], [0.002, -0.003, 4.681], [3.108, -0.001, 4.699], [1.554, 2.694, 4.69], [6.212, 5.383, 4.681], [4.661, 2.687, 4.681], [3.112, 5.383, 4.691], [1.544, 8.068, 4.693], [4.655, 8.073, 4.683], [4.669, 9.858, 5.274], [1.549, 9.86, 5.272], [6.212, 1.786, 5.258], [4.668, 4.479, 5.26], [3.109, 1.798, 5.266], [1.552, 4.494, 5.263], [6.197, 7.171, 5.274], [3.105, 7.181, 5.269], [4.682, 4.469, 7.161], [3.098, 7.187, 7.173], [1.555, 4.512, 7.169], [6.215, 1.778, 7.153], [3.11, 1.803, 7.179], [4.682, 9.854, 7.185], [1.55, 9.852, 7.183], [6.171, 7.168, 7.183], [1.532, 2.71, 7.712], [3.12, 10.748, 7.712], [3.138, 5.39, 7.727], [4.687, 2.682, 7.751], [1.521, 8.046, 7.751], [0.012, 10.767, 7.788], [6.206, 5.386, 7.775], [4.633, 8.075, 7.813], [1.52, 2.739, 9.592], [3.194, 5.393, 9.602], [3.133, 0.0, 9.596], [1.458, 8.02, 9.639], [4.693, 2.656, 9.672], [0.045, 0.007, 9.724], [6.209, 5.38, 9.722], [4.59, 8.099, 9.769], [3.08, 1.804, 10.059], [1.62, 4.517, 10.184], [1.61, 9.83, 10.189], [0.056, 1.807, 10.417], [4.679, 4.433, 10.252], [6.13, 7.168, 10.311], [4.658, 9.924, 10.304], [2.998, 7.168, 10.371], [2.177, 5.546, 12.278], [2.405, 8.966, 12.276], [2.459, 1.857, 12.293], [5.147, 3.772, 12.798], [5.156, -0.004, 12.787], [5.374, 7.225, 12.934], [0.479, 1.876, 13.631], [0.526, 9.175, 13.98], [0.472, 5.325, 14.108], [3.824, 1.859, 14.397], [3.773, 5.45, 14.44], [3.801, 9.087, 14.461], [2.069, 3.622, 15.198], [2.059, 7.265, 15.237], [2.053, 0.123, 15.189], [5.618, 1.884, 16.21], [5.504, 5.491, 16.349], [5.577, 9.04, 16.29], [3.878, 0.103, 16.907], [3.873, 3.628, 16.924], [3.841, 7.305, 16.975], [0.766, 0.098, 17.644], [0.752, 3.694, 17.649], [0.756, 7.238, 17.712], [2.48, 1.891, 18.32], [2.48, 5.453, 18.369], [2.467, 9.074, 18.335], [5.146, 0.084, 19.349], [5.179, 3.692, 19.423], [5.153, 7.273, 19.42]]}}], "notes_on_the_results": {"notes": ["the search could add or remove atoms at the chemical potentials given, as if from a reservoir, and the interface energy includes what that gained; had the two crystals been their only source, with pure elements left over, the same cells would give 2.00 J/m², or less if those elements reacted in turn"]}, "run_times": ["structure search with the learned potential PET-MAD, 2 runs (190 to 201 atoms): 643 to 1,264 s each on 16 vCPUs (AMD EPYC, Intel Xeon).", "r²SCAN relaxation in our DFT code, 2 runs (190 to 201 atoms): 478 to 590 s each on 16 vCPUs (AMD EPYC).", "r²SCAN single point in our DFT code (201 atoms): 2,067 s on 16 vCPUs (AMD EPYC).", "r²SCAN single point in our DFT code (190 atoms): 153 s on 16 vCPUs (AMD EPYC)."]}